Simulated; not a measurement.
{"fragment": "SiH2Cl", "formula": "SiH2Cl", "face": "Ir(111)", "about": "Part of a network of reactions for the thermal atomic layer deposition of Ir on itself. The slab was cut from the crystal at rev-vdW-DF2's lattice (a = 3.859 Å), and is 11.1 Å thick, with its lowest 67% of atoms held. In rev-vdW-DF2's tests of this slab with Cl, CO and an adatom, a finer k-mesh than the energies' moved an energy of adsorption by up to 0.02 eV (1.0%), a wider cell (where the site was the same) by 0.05 eV (2.3%), and more held layers by 0.06 eV (2.9%), where the percentages are of those energies' mean size.", "method": "Plane-wave PAW DFT. rev-vdW-DF2 made the structures and vibrations, from starts that learned potentials proposed, and r²SCAN+rVV10, optB88-vdW and RPBE are single points on those structures. optB88-vdW is close kin to rev-vdW-DF2, so their agreement shows little, and RPBE has no dispersion, so it binds large fragments too weakly. A star marks what is adsorbed. Each fragment is alone in its cell on a clean face, where a film that grows is crowded and rough. Energies are electronic, with no zero-point energy unless they say so. The slab is Ir96, with its lowest 64 atoms held, in a cell of 1.03 nm² by 27.5 Å, with a dipole correction. Its k-mesh is 2×2 shifted for structures and 3×3 shifted for energies, which are extrapolated from a Gaussian smearing of 0.2 eV. Each energy had a search for lower electronic states. rev-vdW-DF2's also tested for a magnet, and the other methods have spin only where it found one. Free molecules and solids were relaxed in rev-vdW-DF2 too, in cells and meshes of their own, and each method has one cutoff for them and the slab. Atoms count as bonded within 1.22 times the sum of their covalent radii plus 0.1 Å, and hollows of different stacking aren't told apart. Wavenumbers are with the slab held still, so by the reduced mass the stretch of a bond to one of its atoms is too low, by up to about half where that atom is much the lighter.", "search": "The learned potential PET-MAD relaxed 40 starts, which were made by docking it at random sites. It then tried 16 changes to the lowest. Another learned potential relaxed 96 more starts. DFT relaxed 1 of the proposed structures.", "known_errors": ["Against 9 binding energies of H, O and small molecules on Ru, Rh and Ir, derived from measurements, the mean absolute error was 0.33 eV (29% of the mean size) in rev-vdW-DF2, 0.49 (43%) in r²SCAN+rVV10, 0.33 (29%) in optB88-vdW and 0.29 (25%) in RPBE. In rev-vdW-DF2, all of them were too strong. RPBE's error is mostly that of NH₃ and two alkanes, which it binds too weakly or not at all. In rev-vdW-DF2, 7 differences between them of over 0.2 eV (0.61 on average) were 25% off, and 100% had the right sign. So rev-vdW-DF2 missed our pass mark (0.2 eV and 25%, with differences under 50% off and 85% right in sign). Trends between faces are barely tested. No measured case had a halogen, a precursor or a large ligand, or was on Mo or a compound.", "A random 75 early fragments were searched again, about three times as hard and from another seed. In rev-vdW-DF2 that found a state over 0.1 eV lower (3% of a mean formation energy) in 6 of them, by at most 0.8 eV. The larger ones among them had had about 50 to 65 starts on PET-MAD, where later ones have 112."], "first_starts_that_became_something_else_on_PET-MAD": {"SiHCl* + H*": 25, "SiH* + Cl* + H*": 5, "SiCl* + 2 H*": 4, "Cl* + 2 H* + Si*": 2}, "formation_energy_eV": {"reaction": "SiH4(g) + HCl(g) → SiH2Cl* + 1.5 H2(g)", "rev-vdW-DF2": -2.39, "r²SCAN+rVV10": -2.68, "optB88-vdW": -2.38, "RPBE": -1.49, "range": "1.19 eV, 53% of their mean size (0.30 eV without RPBE)", "signs": "agree"}, "in_rev-vdW-DF2": {"bonded": "Si to 1 Ir; Cl to 1 Ir", "bonds_to_the_slab_Å": {"Si1–Ir(s)": [2.31], "Cl4–Ir(s)": [2.49]}, "own_bonds_Å": {"Si1–H2": 1.49, "Si1–H3": 1.49, "Si1–Cl4": 2.22}, "bader_charge_e": 0.49, "bader_charges_e": {"Si1": 2.33, "H2": -0.63, "H3": -0.63, "Cl4": -0.58}, "work_function_eV": {"clean": 5.75, "with_it": 5.43}, "d_band_centre_of_the_bonded_atoms_when_clean_eV": -2.13, "largest_move_of_a_slab_atom_Å": 0.11, "wavenumbers_cm-1": "61 69 89 184 340 355 476 608 735 918 2129 2142", "structure_Å": "Si1 0.00 0.00 2.38; H2 -1.21 -0.35 3.19; H3 0.87 0.90 3.20; Cl4 1.13 -1.91 2.55; Ir(s) -0.19 0.34 0.10; Ir(s) 1.19 -2.06 0.07"}, "run_times": ["a search for a fragment's poses with the learned potential PET-MAD (100 atoms): 189 s on 16 vCPUs (AMD EPYC).", "relaxations with a learned potential, and not DFT (100 atoms): 16 s on one shared H100.", "rev-vdW-DF2 relaxation of a slab, 2 runs (96 to 100 atoms): 58 to 75 s each on 16 vCPUs (AMD EPYC).", "rev-vdW-DF2 single point on a slab, with a search for lower electronic states, 3 runs (96 to 100 atoms): 30 to 637 s each on 16 vCPUs (AMD EPYC, Intel Xeon).", "r²SCAN+rVV10 single point on a slab, with a search for lower electronic states, 2 runs (96 to 100 atoms): 206 to 225 s each on 16 vCPUs (AMD EPYC).", "optB88-vdW single point on a slab, with a search for lower electronic states, 2 runs (96 to 100 atoms): 52 to 73 s each on 16 vCPUs (AMD EPYC).", "RPBE single point on a slab, with a search for lower electronic states, 2 runs (96 to 100 atoms): 39 to 53 s each on 16 vCPUs (AMD EPYC).", "rev-vdW-DF2 force constants of an adsorbate by finite differences in the DFT code (100 atoms): 447 s on 16 vCPUs (AMD EPYC)."]}